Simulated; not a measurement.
{"material": "amorphous SiO₂/largely crystalline HfO₂ with an oxide layer of 50% In and 50% Ti", "family": "dipole layers between amorphous silica and largely crystalline hafnia", "design": {"dopant": "In", "codopant": "Ti", "share": 50}, "added_cations_1e14_per_cm2": {"In": 3.63, "Ti": 3.63}, "method": "Learned potentials made this structure. NEP89 quenched the two films, and PET-MAD relaxed them, and then, with every mass set to 25 u, melted the middle of the stack at 5000 K, held it at 3200 K for 4.5 ps, cooled it to 1400 K in 9 ps and then to 100 K, and relaxed it. r²SCAN at 500 eV (PAW, Γ point, dipole correction) then relaxed it for up to 12 steps, towards 0.12 eV/Å. Atoms tagged 0 stayed where the potentials put them, and those tagged 2 moved as one body. The undoped stacks' and crystalline oxides' values were calculated beforehand in the DFT code, with the same PAW files. A threshold shift is the vacuum step of a blank, which is the same stack with a layer of HfO₂, less this stack's.", "check_against_measurements": "This method missed its check: for six elements, differences between mean shifts were 0.32 V off, where 0.25 was allowed and predicting no change gives 0.44. That supports a large change's direction, and not its size. The other quantities are unchecked. No measured shift was compared for In. Measured with Ti alone, in other stacks: about +0.25 V for 1 nm of its oxide (Maeng et al., Applied Physics Letters 96, 082905, 2010).", "limits": "There is no silicon channel, gate metal or fixed charge, and the layer was put at the interface by hand. The potentials have no explicit long-range electrostatics. PET-MAD's energies favour large dipoles more than r²SCAN's do, so it probably exaggerates differences between layers. The slab's free faces can set its gap. The melt's height is fixed by an assumed volume for each oxide, which the added thickness mostly repeats.", "note": "This is one small glass. Its step scatters from glass to glass by 0.6 to 1.2 V, depending on the layer, so only the mean of many is a prediction. A state's shares are as the DFT code divides it among the atoms, and another division would give other shares.", "zero_of_the_shifts": "The blank only adds HfO₂ to HfO₂, which should shift nothing, yet its vacuum step lies 0.26 ± 0.05 V from that of the stack with no layer, for an unknown cause. So the zero of these shifts is unsure by about that much, and those from the blank were mostly more negative than the measured ones. This layer's mean shift is negative from the blank and positive from the stack with no layer, so the calculation doesn't show which way it moves a threshold.", "threshold_shift_of_all_cells_V": {"mean": -0.048, "standard_error": 0.059, "cells": 126, "mean_from_the_stack_with_no_layer": 0.223}, "r2SCAN": {"vacuum_step_hafnia_less_silica_eV": -0.707, "slab_gap_eV": 2.928, "highest_filled_state_shares": {"O": 0.94, "Si": 0.01, "Hf": 0.03, "In": 0.01, "Ti": 0.01}, "lowest_empty_state_shares": {"O": 0.22, "Si": 0.0, "Hf": 0.02, "In": 0.03, "Ti": 0.73}, "threshold_shift_V": -0.786, "largest_force_left_eV_per_angstrom": 0.104, "dopants": {"In": {"effective_coordination_number": 4.53, "oxygen_bond_angstrom": 2.122, "share_of_its_oxygens_on_Si": 0.32, "share_of_its_oxygens_on_Hf": 0.74}, "Ti": {"effective_coordination_number": 4.07, "oxygen_bond_angstrom": 1.862, "share_of_its_oxygens_on_Si": 0.24, "share_of_its_oxygens_on_Hf": 0.76}}, "Si_O_Si_bridges": 42, "oxygens_on_one_Si": 12, "O_O_bonds": 0}, "HSE06_on_that_structure": {"vacuum_step_hafnia_less_silica_eV": -0.734, "slab_gap_eV": 4.183}, "structure_from_the_learned_potentials": {"cell_angstrom": [10.5, 10.5, 29.0], "elements": "O Si Si O O Si Si O O Si O O Si O O O O O Si O O O O O O O O O Si O O Si O O O Si Si O O O Si O O O Si O O Si O O Si Si Si O Si O O O O Si O O Si Si Si O Si Si O O O O Hf Hf O Hf Hf O O O Hf Hf O O O O O O O O O O Hf O O O Hf Hf Hf O O O O O O Hf O Hf O O O O O O O O O Hf Hf Hf O O O Hf O O O Hf O O Hf Hf Hf O O Hf O O Hf O O Hf O Hf O O In O O In O O Ti O Ti O O In Ti O Ti O O O O In", "tags": "1000101111101001001100001010101011101111000010000101110001101010001001101211121122121222121222211212211122211212112222212111111212112122221111221111111111111111111111", "positions_angstrom": [[0.371, 10.369, 10.118], [2.773, 7.508, 6.096], [5.548, 6.995, 6.9], [3.584, 1.217, 7.841], [2.787, 1.241, 10.424], [3.217, 6.475, 8.606], [10.18, 6.531, 10.1], [4.877, 10.306, 9.787], [5.447, 8.139, 11.267], [5.248, 9.73, 11.292], [7.605, 2.602, 9.31], [2.497, 7.604, 7.695], [2.826, 0.963, 12.03], [8.548, 8.969, 5.938], [0.393, 4.509, 6.674], [1.34, 0.415, 12.497], [6.854, 7.806, 7.412], [10.115, 5.268, 9.037], [4.049, 1.166, 9.402], [7.718, 6.728, 13.358], [9.142, 8.653, 8.508], [6.147, 5.694, 6.138], [2.276, 0.732, 5.708], [8.913, 0.657, 7.475], [7.562, 5.079, 15.527], [10.33, 0.14, 5.33], [8.642, 1.672, 11.716], [8.212, 4.478, 7.381], [0.495, 9.787, 11.657], [4.796, 1.503, 5.558], [3.147, 4.553, 14.437], [2.027, 4.667, 6.628], [2.987, 6.794, 10.169], [9.374, 9.671, 11.972], [4.992, 2.41, 9.9], [0.05, 9.358, 8.928], [6.152, 3.424, 9.448], [10.02, 3.942, 17.888], [6.635, 10.388, 11.894], [2.954, 6.493, 12.71], [6.69, 4.342, 6.839], [7.545, 0.778, 5.214], [4.416, 7.71, 5.943], [2.776, 3.269, 6.218], [8.173, 0.163, 11.414], [5.593, 3.934, 7.981], [2.401, 5.958, 5.66], [9.656, 5.201, 7.49], [9.346, 6.672, 6.879], [3.06, 2.328, 12.85], [8.824, 0.057, 5.943], [3.589, 6.118, 14.164], [2.029, 6.981, 11.493], [0.523, 7.852, 9.538], [1.202, 10.078, 6.036], [2.55, 5.073, 8.116], [4.798, 6.534, 8.26], [8.669, 6.863, 10.483], [1.93, 2.458, 15.238], [6.364, 1.635, 5.971], [6.596, 4.429, 10.678], [6.475, 1.238, 7.554], [3.271, 2.934, 14.366], [3.366, 1.736, 6.325], [7.773, 1.135, 8.537], [0.888, 9.844, 7.626], [6.271, 5.609, 18.915], [8.456, 7.984, 7.203], [6.737, 3.186, 5.726], [4.643, 2.328, 14.903], [7.958, 0.112, 9.771], [1.851, 8.677, 5.442], [4.46, 3.252, 19.625], [4.543, 2.206, 23.36], [2.69, 7.397, 19.922], [8.266, 3.365, 19.539], [0.797, 8.182, 19.602], [2.792, 1.058, 23.784], [9.637, 9.771, 20.115], [4.529, 9.873, 17.997], [2.789, 10.124, 22.257], [6.295, 10.122, 22.255], [4.483, 1.865, 18.124], [4.542, 3.459, 21.778], [2.598, 2.176, 19.711], [6.294, 8.75, 23.725], [9.792, 8.748, 23.736], [8.053, 8.711, 21.773], [3.082, 10.021, 20.104], [2.79, 6.31, 23.785], [6.215, 9.838, 20.044], [4.542, 0.735, 21.969], [9.79, 4.869, 22.261], [8.042, 5.987, 21.965], [6.293, 1.057, 23.783], [4.092, 7.419, 17.856], [7.872, 9.559, 15.908], [4.542, 7.457, 23.357], [2.823, 5.965, 18.374], [1.034, 8.711, 21.773], [8.044, 3.461, 21.776], [7.999, 9.728, 18.084], [2.027, 4.194, 17.658], [6.308, 2.316, 19.781], [1.041, 0.738, 21.968], [2.789, 4.87, 22.263], [4.541, 5.984, 21.97], [0.962, 3.488, 19.524], [6.324, 4.695, 20.248], [6.294, 3.499, 23.731], [0.989, 1.642, 17.549], [8.044, 0.738, 21.965], [10.432, 5.211, 15.565], [9.395, 7.325, 19.229], [1.041, 3.46, 21.781], [2.788, 8.75, 23.725], [6.292, 6.309, 23.784], [8.044, 2.205, 23.359], [6.292, 4.871, 22.26], [8.942, 4.238, 14.427], [4.543, 8.709, 21.773], [10.03, 2.045, 19.794], [7.838, 0.058, 14.236], [7.932, 8.542, 19.71], [8.425, 7.558, 16.107], [7.297, 3.146, 13.497], [9.833, 4.614, 20.223], [8.044, 7.457, 23.356], [1.004, 6.768, 18.064], [9.788, 3.497, 23.735], [6.257, 0.789, 18.392], [2.81, 0.605, 18.406], [1.039, 7.458, 23.358], [2.765, 4.71, 20.082], [9.789, 6.305, 23.785], [9.792, 10.119, 22.259], [9.792, 1.054, 23.786], [1.04, 5.986, 21.97], [4.419, 8.541, 19.585], [4.856, 4.959, 18.349], [5.216, 6.174, 14.18], [9.772, 0.529, 18.429], [2.792, 3.5, 23.736], [1.041, 2.204, 23.363], [9.872, 2.723, 15.327], [0.696, 6.065, 11.296], [4.093, 8.675, 16.164], [2.488, 10.355, 16.207], [3.033, 7.15, 15.278], [9.445, 6.167, 17.358], [6.509, 0.575, 16.421], [9.91, 10.465, 16.305], [6.864, 6.682, 14.906], [6.297, 7.208, 19.321], [1.011, 0.837, 15.876], [1.451, 8.491, 11.862], [7.669, 5.095, 18.262], [6.432, 1.499, 14.528], [0.617, 3.731, 16.4], [1.073, 9.772, 18.493], [7.942, 3.337, 11.792], [9.214, 4.348, 12.388], [8.133, 1.786, 18.213], [6.096, 8.43, 15.56], [4.041, 10.352, 12.258], [6.955, 6.813, 11.473]]}, "structure_after_r2SCAN": {"cell_angstrom": [10.5, 10.5, 29.0], "elements": "O Si Si O O Si Si O O Si O O Si O O O O O Si O O O O O O O O O Si O O Si O O O Si Si O O O Si O O O Si O O Si O O Si Si Si O Si O O O O Si O O Si Si Si O Si Si O O O O Hf Hf O Hf Hf O O O Hf Hf O O O O O O O O O O Hf O O O Hf Hf Hf O O O O O O Hf O Hf O O O O O O O O O Hf Hf Hf O O O Hf O O O Hf O O Hf Hf Hf O O Hf O O Hf O O Hf O Hf O O In O O In O O Ti O Ti O O In Ti O Ti O O O O In", "tags": "1000101111101001001100001010101011101111000010000101110001101010001001101211121122121222121222211212211122211212112222212111111212112122221111221111111111111111111111", "positions_angstrom": [[0.322, 10.379, 10.115], [2.773, 7.508, 6.096], [5.548, 6.995, 6.9], [3.584, 1.217, 7.841], [2.737, 1.217, 10.388], [3.217, 6.475, 8.606], [10.138, 6.535, 10.094], [4.803, 10.239, 9.757], [5.44, 8.101, 11.303], [5.188, 9.684, 11.269], [7.573, 2.601, 9.334], [2.497, 7.604, 7.695], [2.759, 0.95, 11.995], [8.548, 8.969, 5.938], [0.393, 4.509, 6.674], [1.275, 0.42, 12.488], [6.854, 7.806, 7.412], [10.115, 5.268, 9.037], [4.019, 1.126, 9.399], [7.615, 6.406, 13.321], [9.142, 8.653, 8.508], [6.147, 5.694, 6.138], [2.276, 0.732, 5.708], [8.913, 0.657, 7.475], [7.329, 5.12, 15.534], [10.33, 0.14, 5.33], [8.629, 1.634, 11.721], [8.212, 4.478, 7.381], [0.425, 9.796, 11.653], [4.796, 1.503, 5.558], [2.879, 4.585, 14.337], [2.027, 4.667, 6.628], [2.96, 6.8, 10.157], [9.315, 9.645, 11.973], [4.98, 2.361, 9.9], [0.05, 9.358, 8.928], [6.1, 3.412, 9.44], [9.722, 4.071, 17.659], [6.554, 10.406, 11.797], [2.897, 6.564, 12.673], [6.69, 4.342, 6.839], [7.545, 0.778, 5.214], [4.416, 7.71, 5.943], [2.776, 3.269, 6.218], [8.114, 0.147, 11.416], [5.593, 3.934, 7.981], [2.401, 5.958, 5.66], [9.656, 5.201, 7.49], [9.346, 6.672, 6.879], [2.973, 2.34, 12.767], [8.824, 0.057, 5.943], [3.391, 6.124, 14.146], [1.971, 7.013, 11.455], [0.51, 7.846, 9.53], [1.202, 10.078, 6.036], [2.55, 5.073, 8.116], [4.798, 6.534, 8.26], [8.624, 6.875, 10.463], [1.681, 2.505, 15.075], [6.364, 1.635, 5.971], [6.524, 4.464, 10.623], [6.475, 1.238, 7.554], [3.058, 2.974, 14.284], [3.366, 1.736, 6.325], [7.773, 1.135, 8.537], [0.888, 9.844, 7.626], [5.906, 5.722, 18.737], [8.456, 7.984, 7.203], [6.737, 3.186, 5.726], [4.448, 2.451, 14.855], [7.954, 0.109, 9.757], [1.851, 8.677, 5.442], [4.096, 3.388, 19.426], [4.156, 2.326, 23.168], [2.331, 7.524, 19.735], [7.904, 3.453, 19.365], [0.441, 8.306, 19.434], [2.404, 1.178, 23.592], [9.26, 9.902, 19.932], [4.174, 9.995, 17.799], [2.402, 10.244, 22.065], [5.908, 10.242, 22.063], [4.131, 1.984, 17.948], [4.155, 3.579, 21.586], [2.228, 2.306, 19.506], [5.907, 8.869, 23.533], [9.405, 8.868, 23.544], [7.666, 8.831, 21.582], [2.716, 10.15, 19.907], [2.403, 6.43, 23.594], [5.848, 9.96, 19.856], [4.155, 0.855, 21.778], [9.403, 4.988, 22.069], [7.655, 6.107, 21.774], [5.906, 1.177, 23.591], [3.782, 7.548, 17.717], [7.576, 9.633, 15.761], [4.155, 7.577, 23.165], [2.481, 6.101, 18.168], [0.647, 8.831, 21.582], [7.657, 3.581, 21.585], [7.653, 9.837, 17.901], [1.728, 4.307, 17.456], [5.951, 2.437, 19.589], [0.654, 0.858, 21.776], [2.402, 4.99, 22.072], [4.154, 6.104, 21.779], [0.607, 3.624, 19.32], [5.874, 4.81, 20.066], [5.906, 3.619, 23.54], [0.644, 1.754, 17.348], [7.657, 0.858, 21.773], [10.186, 5.375, 15.374], [9.045, 7.442, 19.08], [0.654, 3.58, 21.589], [2.401, 8.87, 23.533], [5.905, 6.429, 23.592], [7.657, 2.325, 23.167], [5.905, 4.991, 22.068], [8.69, 4.483, 14.235], [4.156, 8.829, 21.582], [9.671, 2.174, 19.582], [7.588, 0.148, 14.098], [7.575, 8.656, 19.529], [8.121, 7.615, 15.983], [7.139, 3.24, 13.332], [9.459, 4.727, 20.018], [7.656, 7.577, 23.164], [0.649, 6.885, 17.897], [9.401, 3.617, 23.543], [5.898, 0.908, 18.21], [2.453, 0.732, 18.215], [0.652, 7.578, 23.166], [2.399, 4.844, 19.879], [9.402, 6.425, 23.594], [9.405, 10.239, 22.067], [9.405, 1.174, 23.594], [0.652, 6.105, 21.778], [4.057, 8.676, 19.418], [4.511, 5.079, 18.121], [5.013, 6.14, 14.208], [9.419, 0.648, 18.24], [2.405, 3.62, 23.544], [0.654, 2.324, 23.171], [9.619, 2.903, 15.084], [0.649, 6.08, 11.292], [3.838, 8.756, 16.006], [2.133, 10.429, 16.024], [2.791, 7.121, 15.266], [9.132, 6.215, 17.26], [6.179, 0.626, 16.242], [9.568, 10.576, 16.135], [6.657, 6.678, 14.865], [5.957, 7.316, 19.15], [0.686, 0.929, 15.692], [1.394, 8.514, 11.836], [7.329, 5.195, 18.158], [6.24, 1.651, 14.419], [0.349, 3.865, 16.168], [0.708, 9.894, 18.327], [7.898, 3.288, 11.664], [9.133, 4.345, 12.202], [7.77, 1.905, 18.011], [5.828, 8.473, 15.381], [3.979, 10.341, 12.229], [6.88, 6.663, 11.413]]}, "run_times": ["melt and quench of 2 cells with the learned potential PET-MAD, 64 runs (166 atoms): 2,006 to 6,057 s each on 4 vCPUs (AMD EPYC, Intel Xeon).", "r²SCAN relaxation, 127 runs (166 atoms): 87 to 971 s each on 16 vCPUs (AMD EPYC, Intel Xeon).", "HSE06 single point, 4 runs (166 atoms): 554 to 1,938 s each on 16 vCPUs (AMD EPYC, Intel Xeon)."]}